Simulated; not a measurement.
{"formula": "Cr4As3", "space_group": "Cm", "property": "surface energy and work function", "of": {"face": "(1 0 0)", "terminations": ["Cr, with As at 0.44 Å, Cr at 0.85 Å and As at 1.11 Å beneath it as cut", "Cr, with As at 0.49 Å, Cr at 0.97 Å and As at 1.09 Å beneath it as cut"]}, "method": {"name": "r²SCAN on a slab", "program": "dft", "known_error": "In our r²SCAN tests on four faces of Fe and Ni, work functions were 0.25 to 1.0 eV too low, and Fe's mean surface energy matched measurement; other magnets' are untested."}, "notes": ["The slab was started in the crystal's magnetic order, and no other was tried at the face.", "The surface stress is rough: in our test on one face of a metal, it went from 0.8 to 1.9 N/m with the mesh and the thickness.", "The moments are sizes, for each element's outermost atoms, however deep those lie. Each is within a sphere whose radius is about 0.4 of its atom's shortest bond, so a change in that bond at the face changes the value by that alone.", "The cut breaks 22.6 Cr–As (2.56 to 2.64 Å) and 11.3 Cr–Cr (2.73 to 3.11 Å) bonds per nm², for the two new faces together.", "The slab's two sides differ, so its energy and stress are their means, and any pair of numbers is in the order of the terminations.", "The slab is bare and stoichiometric. A learned potential (PET-OMat) chose its cut and starting positions, from which r²SCAN relaxed it, with its middle held. A reconstruction may have been missed, and no other thickness was tried.", "The remaining notes are on the crystal's structure and ground state.", "r²SCAN puts the magnetic metals Cr, Fe and Co too low in energy beside many of their compounds, so one that has been made can seem unstable, most of all where that element is among its competing phases.", "r²SCAN can give a metal moments that are too large, or that the real one lacks, and can choose the wrong order.", "r²SCAN's large moments on Cr made several metals' volumes over 5% too large in our tests."], "caution": "The crystal's structure or ground state is in some doubt; see the notes after the results.", "values": {"mean_surface_energy_J_per_m2": 1.2, "work_function_eV": [4.13, 4.33], "mean_tensile_surface_stress_averaged_over_directions_N_per_m": 0.8, "outer_atoms_move_out_from_slab_middle_A": [{"Cr": -0.16}, {"Cr": -0.11}], "moment_within_spheres_of_topmost_atoms_μB": [{"Cr": 3.6}, {"Cr": 3.56}], "their_moment_within_spheres_in_the_crystal_μB": [{"Cr": 2.83}, {"Cr": 3.01}]}, "structure": {"cell": {"a": 13.219, "b": 3.666, "c": 9.671, "beta": 103.64}, "sites": [["Cr", "2a", 0, 0, 0], ["Cr", "2a", 0.0008, 0, 0.5097], ["Cr", "2a", 0.223, 0, 0.654], ["Cr", "2a", 0.3509, 0, 0.0442], ["Cr", "2a", 0.4364, 0, 0.7728], ["Cr", "2a", 0.5667, 0, 0.214], ["Cr", "2a", 0.6565, 0, 0.9545], ["Cr", "2a", 0.7757, 0, 0.3352], ["As", "2a", 0.0716, 0, 0.7779], ["As", "2a", 0.1889, 0, 0.1516], ["As", "2a", 0.3605, 0, 0.5064], ["As", "2a", 0.6364, 0, 0.4847], ["As", "2a", 0.8137, 0, 0.8389], ["As", "2a", 0.936, 0, 0.2311]], "relaxed_in": "r²SCAN", "starting_structure": "a measured one from the Crystallography Open Database", "slab": {"atoms": 56, "thickness_A": 12.8, "surface_cell": {"a": 3.67, "b": 19.34, "gamma": 90.0}}}, "ground_state": {"method": "r²SCAN", "program": "dft", "energy_above_hull_meV_per_atom": 40, "magnetic_order": "antiferromagnetic"}, "notes_on_the_results": {"notes": ["Another cut of this face gives 1.19 J/m², as the mean of its two sides.", "The remaining notes are on the crystal's structure and ground state.", "Its volume ends 7% larger than in the measured structure from which it began, which is beyond the usual error.", "An estimate puts this formula's other structure higher. It rests on a stored DFT result in the DFT code's r²SCAN.", "Against the structure on which the magnetic orders were first compared, the lowest one's relaxation strains the crystal by up to 3.5% and shifts atoms by up to 0.11 Å."]}, "run_times": {"this_property": ["The learned potential PET-OMat, first guess at the structure, which DFT may not use (28 atoms): 9 s on 4 vCPUs (AMD EPYC).", "The learned potential PET-OMat, screening and relaxations of candidate slabs, 4 runs: from 7 s (at most 97 atoms) to 3.2 min (at most 96 atoms, 7 faces) on 16 vCPUs, summing to 5.5 min.", "r²SCAN relaxation in a fixed cell, 6 runs (spin-polarised, cell with vacuum): from 2.0 min (56 atoms, 30 k-points, 5 steps) to 5.1 min (56 atoms, 20 k-points, 7 steps) on 16 vCPUs, summing to 20 min.", "r²SCAN single point, 9 runs (spin-polarised): from 2.2 min (56 atoms, 75 k-points, cell with vacuum) to 6.5 min (56 atoms, 48 k-points, cell with vacuum) on 16 vCPUs, summing to 33 min.", "r²SCAN single point (56 atoms, 288 k-points, spin-polarised): 4.0 min on 32 vCPUs (Intel Xeon).", "Together these used 18 vCPU-hours.", "These runs were for 6 cuts of its faces together."]}}